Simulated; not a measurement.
{"what": "The passage of one Y atom through monolayer 1H-MoS₂ with a 21.8° tilt boundary of pentagons and heptagons, with S–S bonds.", "series": ["Metals through monolayer 1H-MoS₂ with a 21.8° tilt boundary of pentagons and heptagons, with S–S bonds (the metal changes)", "Y through openings in monolayer 1H-MoS₂ (the opening changes)"], "method": "Plane-wave PAW DFT in our DFT code, with a smooth cutoff about 450 eV, Gaussian smearing of 0.01 eV, a dipole correction and a search for lower electronic states at each minimum and top. Structures, and every value that names no other method, are from r²SCAN+rVV10 on Γ alone, at its own lattice constant. The values of HSE06+rVV10, rev-vdW-DF2, RPBE are single points at those structures, and not their own minima or saddles. HSE06's rVV10 has our DFT code's own fitted damping. RPBE has no dispersion. Each value under energies includes the change that r²SCAN+rVV10 gave on a Γ-centred 3×3 k-mesh. The periodic cell is neutral, with one guest, and the sheet free-standing, with no substrate, metal film or field. Energies are static, with no zero-point or thermal terms, and with collinear spin and no spin–orbit coupling.", "search": "The learned potential PET-MAD-S 1.6 proposed the structures: it dropped the atom on up to ten spots of each face (or of one, where they're alike) and put it at 16 random places in the sheet, all within 2.6 Å of the defect's middle, and relaxed 9 ways through, of which 1 had its minima relaxed in DFT. The minima and tops given here were then relaxed in r²SCAN+rVV10, with every atom free and the cell fixed, the tops by a climbing elastic band. The atom was also dropped into the widest channel in r²SCAN+rVV10 itself. The path is the lowest over all those hops, which may be joined through copies by symmetry. Hops that looked far lower than the highest weren't climbed. No path was tried on which the atom stays behind in place of one of the sheet's, so a lower route may exist. The landings and the path were chosen on the coarser k-mesh. In choosing the deepest minimum, one more within 0.15 eV of the lowest was also compared on the finer one.", "lab_check": "The barriers are unchecked, as we found no measured one for a metal's passage through a known opening. Against related measurements, mostly on supported sheets or bulk crystals, r²SCAN+rVV10 missed two of our marks. Taking a top under the free atom's energy plus 0.3 eV as passable, it gave 4 of 5 reported outcomes (3 of them inferred with DFT's help), but not the only one that was blocked, Au at bilayer silica. For K on graphene it gave a binding 46% (0.46 eV) stronger, and a height just over 7% lower, than those on graphite, against marks of 25% and 7%. It met our marks on 6 bond lengths in graphene's holes (1.2% off on average; 4 are EXAFS fits of N-doped carbon powders) and on adatoms' sites and magnetism (5 of 6 right, but not Co's site).", "known_errors": "The search can miss a lower path or minimum. A second one, with other random starts and twice the effort, moved 5 of 58 random cases' barriers by over 0.1 eV: one down by 0.4 eV (53%), and four up by 8 to 14%. Another learned potential led DFT to a barrier over 0.1 eV lower in 2 of 27 (by 4 to 5%), and to such a deeper minimum in 1 of 28 (by 7% of its binding). Cells about twice as large moved 10 barriers by 0.05 eV on average (1.5% of their mean, but 45% of the smallest), and their binding energies by up to 7%, though the cases that depend most on the k-mesh weren't among them. In 4 cases VASP, on the same structures, differed by up to 0.02 eV in the barrier (at most 8%) and up to 0.13 eV in the binding energy (29% of that one).", "definitions": "A minimum counts if the guest has pulled none of the sheet's atoms from its place and lies within 3.4 Å of the defect's axis, or else only where no other was found. A landing is the lowest such one that an atom dropped from that side relaxed into, which can lie within the sheet, or at which the proposed paths stopped at over 2.1 Å from the middle on that side, if the way from there has the same top. A barrier is the path's top over that landing, so it leaves out the energy to get away again afterwards. The binding energy is the free atom's and the empty sheet's, less that of the deepest minimum that counts, which needn't lie on the path. A height is over the sheet's middle plane, as that lies about the atom. The solid metal is hcp Y.", "empty_sheet": {"cell": "Mo40S80", "unstrained_lattice_constant_A": 3.172, "faces_are_alike": true, "widest_straight_channel_radius_to_the_nuclei_A": 2.02, "cell_moment_muB": {"r²SCAN+rVV10": 0.0, "HSE06+rVV10": 0.0, "rev-vdW-DF2": 0.0, "RPBE": 0.0}, "highest_filled_and_lowest_empty_level_from_the_upper_vacuum_eV": {"r²SCAN+rVV10": [-5.43, -5.31], "HSE06+rVV10": [-5.77, -5.17]}, "about": "The cell holds two opposed boundaries, 10.5 Å apart, and its sides were relaxed before the guest came. The second has the other element's like bonds, and the levels can be its."}, "free_atom_moment_muB": {"r²SCAN+rVV10": 1.0, "HSE06+rVV10": 1.0, "rev-vdW-DF2": 1.0, "RPBE": 1.0}, "outcome": "In r²SCAN+rVV10 the cell's moment is 1 μB at the upper landing and 3 at the top, so the barrier assumes that the spin changes freely on the way. In r²SCAN+rVV10 the opening holds the atom 3.4 eV more tightly than the perfect sheet does, so getting away costs more than passing.", "energies": {"barrier_from_above_eV": {"r²SCAN+rVV10": 1.21, "HSE06+rVV10": 1.11, "rev-vdW-DF2": 1.12, "RPBE": 1.19}, "binding_energy_eV": {"r²SCAN+rVV10": 6.04, "HSE06+rVV10": 6.34, "rev-vdW-DF2": 5.69, "RPBE": 4.85}, "top_over_the_free_atom_eV": {"r²SCAN+rVV10": -4.84, "HSE06+rVV10": -5.23, "rev-vdW-DF2": -4.57, "RPBE": -3.66}, "deepest_minimum_over_the_solid_metal_eV": {"r²SCAN+rVV10": -1.71}, "top_over_the_solid_metal_eV": {"r²SCAN+rVV10": -0.5}, "deepest_minimum_over_an_adatom_on_the_perfect_sheet_eV": {"r²SCAN+rVV10": -3.4, "HSE06+rVV10": -3.75, "rev-vdW-DF2": -3.16, "RPBE": -3.05}, "top_over_an_adatom_on_the_perfect_sheet_eV": {"r²SCAN+rVV10": -2.2, "HSE06+rVV10": -2.64, "rev-vdW-DF2": -2.03, "RPBE": -1.87}}, "agreement": {"barrier_from_above": "The 4 functionals span 0.10 eV (8% of r²SCAN+rVV10's value), and agree on the sign.", "binding_energy": "The 4 functionals span 1.49 eV (25% of r²SCAN+rVV10's value), and agree on the sign.", "top_over_the_free_atom": "The 4 functionals span 1.57 eV (32% of r²SCAN+rVV10's value), and agree on the sign."}, "rates": {"about": "log₁₀ of the passages a second of an atom at the upper landing, by Arrhenius's law with an assumed, and not calculated, attempt frequency of 10¹³ per second. It leaves out getting away on the far side, and the atom's leaving by easier ways.", "at_100_C": {"r²SCAN+rVV10": -3.3, "HSE06+rVV10": -2.0, "rev-vdW-DF2": -2.1, "RPBE": -3.1, "spread_in_decades": 1.4}, "at_400_C": {"r²SCAN+rVV10": 3.9, "HSE06+rVV10": 4.7, "rev-vdW-DF2": 4.6, "RPBE": 4.1, "spread_in_decades": 0.7}}, "landing_from_above": {"height_A": 2.55, "nearest_neighbours_A": {"S": [2.51, 2.51, 2.58, 2.58], "Mo": [3.24, 3.52, 3.52]}, "guest_hirshfeld_moment_muB": 0.0, "guest_bader_charge_e": 1.87, "sheet_bonds_opened": ["S–S from 2.07 to 2.79 Å"], "largest_move_of_a_sheet_atom_A": 0.42, "cell_moment_muB": {"r²SCAN+rVV10": 1.0, "HSE06+rVV10": 1.0, "rev-vdW-DF2": 1.0, "RPBE": 1.0}, "highest_filled_and_lowest_empty_level_from_the_upper_vacuum_eV": {"r²SCAN+rVV10": [-4.91, -4.71], "HSE06+rVV10": [-5.24, -4.58]}}, "top_of_the_path": {"height_A": 1.53, "nearest_neighbours_A": {"S": [2.46, 2.46, 2.66, 2.66], "Mo": [3.06, 3.06, 3.13]}, "guest_hirshfeld_moment_muB": 0.03, "guest_bader_charge_e": 1.85, "sheet_bonds_opened": ["S–S from 2.07 to 3.70 Å"], "largest_move_of_a_sheet_atom_A": 1.03, "cell_moment_muB": {"r²SCAN+rVV10": 3.0, "HSE06+rVV10": 1.0, "rev-vdW-DF2": 3.0, "RPBE": 3.0}, "about_the_moments": "On the finer k-mesh r²SCAN+rVV10 gives the cell 1.0 μB, so these moments, and the splitting of any levels, come partly from the coarser one.", "highest_filled_and_lowest_empty_level_from_the_upper_vacuum_eV": {"r²SCAN+rVV10": [-5.35, -5.27], "HSE06+rVV10": [-5.64, -5.22]}, "energy_of_bending_the_sheet_alone_eV": 3.75}, "path": {"about": "From above to below, in r²SCAN+rVV10, without the finer mesh. Energies count from the landing from above, and the images' include the smearing's entropy.", "steps": [{"minimum_eV": 0.0, "height_A": 2.55, "nearest_neighbours_A": {"S": [2.51, 2.51, 2.58, 2.58], "Mo": [3.24, 3.52, 3.52]}}, {"hop": "climbed", "top_eV": 1.18, "images_height_A": [2.55, 2.4, 1.53, 0.83, 0.39, -0.0], "images_eV": [0.0, 0.19, 1.18, 0.94, 0.97, 0.97], "images_cell_moment_muB": [1.0, 3.0, 3.0, 3.0, 1.0, 1.0]}, {"minimum_eV": 0.97, "height_A": -0.0, "nearest_neighbours_A": {"S": [2.6, 2.6, 2.6, 2.6, 2.93, 2.93, 2.93, 2.93], "Mo": [2.74, 2.74, 2.8, 3.4]}}, {"hop": "a copy of another by symmetry", "top_eV": 1.18, "images_height_A": [0.0, -0.39, -0.83, -1.53, -2.4, -2.55], "images_eV": [0.97, 0.97, 0.94, 1.18, 0.19, 0.0], "images_cell_moment_muB": [1.0, 1.0, 3.0, 3.0, 3.0, 1.0]}, {"minimum_eV": 0.0, "height_A": -2.55, "nearest_neighbours_A": {"S": [2.51, 2.51, 2.58, 2.58], "Mo": [3.24, 3.52, 3.52]}}], "crosses_this_far_from_the_axis_A": 0.6}, "structures": {"about": "Cartesian positions in Å, from r²SCAN+rVV10, of the guest and of 24 of the sheet's atoms about its way.", "cell": [[16.932, 0.0, 0.0], [0.0, 20.971, 0.0], [0.0, 0.0, 17.0]], "empty": ["Mo -0.55 2.23 0.00", "S -1.19 3.98 1.54", "S -1.19 3.98 -1.54", "S -1.87 1.04 1.67", "S -1.87 1.04 -1.67", "S 1.22 1.80 1.53", "S 1.22 1.80 -1.53", "Mo 2.41 3.28 0.00", "Mo -0.55 -2.23 0.00", "S 1.22 -1.80 1.53", "S 1.22 -1.80 -1.53", "S -1.87 -1.04 1.67", "S -1.87 -1.04 -1.67", "S -1.19 -3.98 1.54", "S -1.19 -3.98 -1.54", "S -4.79 0.00 1.56", "S -4.79 0.00 -1.56", "Mo 2.41 -3.28 0.00", "S -4.27 3.06 1.59", "Mo -3.67 1.41 0.00", "Mo 1.90 0.00 0.00", "S 3.68 0.00 1.56", "S 3.68 0.00 -1.56", "Mo -3.67 -1.41 0.00"], "landing_from_above": ["Y -0.06 0.00 2.76", "Mo -0.59 2.39 0.22", "S -1.20 4.23 1.61", "S -1.19 3.98 -1.47", "S -1.95 1.40 1.87", "S -1.84 1.04 -1.42", "S 1.30 1.94 1.72", "S 1.19 1.75 -1.29", "Mo 2.43 3.34 0.09", "Mo -0.59 -2.39 0.22", "S 1.30 -1.94 1.72", "S 1.19 -1.75 -1.29", "S -1.95 -1.39 1.87", "S -1.84 -1.04 -1.42", "S -1.20 -4.23 1.61", "S -1.19 -3.98 -1.47", "S -4.78 0.00 1.72", "S -4.73 0.00 -1.42", "Mo 2.43 -3.34 0.09", "S -4.33 3.16 1.66", "Mo -3.69 1.43 0.16", "Mo 1.98 0.00 0.23", "S 3.78 0.00 1.75", "S 3.67 0.00 -1.41", "Mo -3.69 -1.43 0.16"], "top_of_the_path": ["Y -0.49 0.00 1.93", "Mo -0.59 2.62 0.34", "S -1.19 4.46 1.68", "S -1.21 4.10 -1.42", "S -2.07 1.85 2.27", "S -1.75 1.14 -0.94", "S 1.36 1.90 1.71", "S 1.15 1.81 -1.26", "Mo 2.44 3.36 0.08", "Mo -0.59 -2.62 0.34", "S 1.36 -1.90 1.71", "S 1.15 -1.81 -1.26", "S -2.07 -1.85 2.27", "S -1.75 -1.14 -0.94", "S -1.19 -4.46 1.68", "S -1.21 -4.10 -1.42", "S -4.77 0.00 1.92", "S -4.57 0.00 -1.20", "Mo 2.44 -3.36 0.08", "S -4.43 3.32 1.74", "Mo -3.67 1.52 0.43", "Mo 2.08 0.00 0.15", "S 3.81 0.00 1.70", "S 3.71 0.00 -1.52", "Mo -3.67 -1.52 0.43"]}, "run_times": ["relaxation with r²SCAN+rVV10 in our DFT code (3 atoms): 6 s on 8 vCPUs (AMD EPYC).", "starting structures, relaxed by the learned potential PET-MAD-S 1.6 (120 atoms): 83 s on 4 vCPUs (AMD EPYC).", "relaxation with r²SCAN+rVV10 in our DFT code (120 atoms): 51 s on 16 vCPUs (AMD EPYC).", "r²SCAN+rVV10 relaxations in our DFT code, with searches for lower electronic states, 6 runs (120 to 121 atoms): 254 to 849 s each on 16 vCPUs (AMD EPYC, Intel Xeon).", "a search for resting places and paths, by the learned potential PET-MAD-S 1.6 (121 atoms): 1,294 s on 8 vCPUs (AMD EPYC).", "r²SCAN+rVV10 climbing elastic band in our DFT code, with a search for lower electronic states at its top (121 atoms): 4,838 s on 16 vCPUs (Intel Xeon).", "single points in our DFT code, with searches for lower electronic states, by r²SCAN+rVV10, rev-vdW-DF2, RPBE, 5 runs (1 to 121 atoms): 77 to 5,209 s each on 16 vCPUs (AMD EPYC, AMD EPYC 9755, Intel Xeon).", "HSE06+rVV10 single point in our DFT code, started from r²SCAN+rVV10's, with searches for lower electronic states, 2 runs (121 atoms): 5,967 to 7,102 s each on 16 vCPUs (AMD EPYC, Intel Xeon).", "single points in our DFT code, with searches for lower electronic states, by r²SCAN+rVV10 (120 atoms): 520 s on 16 vCPUs (AMD EPYC).", "HSE06+rVV10 single point in our DFT code, started from r²SCAN+rVV10's, with searches for lower electronic states, 2 runs (1 to 120 atoms): 18 to 134 s each on one H200.", "r²SCAN+rVV10 relaxation of the solid metal in our DFT code (2 atoms): 39 s on 8 vCPUs (AMD EPYC)."]}